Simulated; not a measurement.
{"formula": "Tl4Pa3SbO12", "space_group": "Im-3m", "property": "orbital make-up of the electronic states", "method": {"name": "r²SCAN, with Löwdin's projections of the states", "program": "our DFT code", "known_error": "In our tests on 61 crystals, our DFT code and VASP agreed within 0.05 eV on a centre and 1 point on a share nine times in ten, but another choice of orbitals often changes a share by 10 to 60% of itself, and typically moves a centre by 0.1 eV, or by 0.3 for an early metal's d and 0.7 for a metal's p."}, "notes": ["Our DFT code projects the states on free atoms' orbitals, made orthogonal by Löwdin's method, and our own script averages over energy, so counts and shares are approximate.", "A shell's centre is the mean energy of the middle 80% of its filled states, over all its element's atoms, and its marks are the means around their 10% and 90% points. Its count includes its share of the bonds, so a formally empty shell has one too.", "What a shell has below the lowest energy that is counted, as in the 2s bands of N, O and F, is left out, so its count can be short.", "Energies are from the valence-band top, and states are counted down to −12 eV, or −17 for Tl 6s and Sb 5s. A shell may have gaps between its marks, so its centre is a mean and needn't be a level. Weight in a distant band can pull a mark far out, and the centre too.", "In reality the 5f states of Pa are much changed by spin–orbit coupling and by correlation, which are left out, so their figures are only a rough guide.", "The shares of the highest filled and the lowest empty state are means over any states that are degenerate with them. Those within 0.3 eV can differ, since a flatter band nearby can outweigh that state.", "The rest of the states lies in shells that aren't named, such as most elements' outer s, or in no orbital, as between the atoms. Most metals' empty p shells aren't projected on, so their neighbours' counts and shares take in part of that weight.", "The d shell of Pa is wide enough to take in part of the neighbours' states, so its weight in the filled states can be too high.", "These states are calculated without spin–orbit coupling, which would split Sb 5p and Tl 6p.", "The remaining notes are on the crystal's structure and ground state.", "Few compounds of Pa have been made, so a missing competing phase is likelier than usual.", "Where empty 5f levels set the gap, that in r²SCAN can be far narrower than a hybrid functional's, and we haven't tested it against measurement.", "With spin–orbit coupling a gap in r²SCAN is usually too narrow, so it needn't be nearer the real one than the gap without."], "structure": {"cell": {"a": 8.587}, "sites": [["Tl", "8c", 0.25, 0.25, 0.25], ["Pa", "6b", 0, 0.5, 0.5], ["Sb", "2a", 0, 0, 0], ["O", "12d", 0.25, 0, 0.5], ["O", "12e", 0.2378, 0, 0]], "relaxed_in": "r²SCAN", "starting_structure": "a calculated one from the Alexandria database"}, "values": {"filled_shells": {"Tl 6s": {"electrons_per_atom": 1.8, "centre_eV": -3.0, "lower_mark_eV": -5.5, "upper_mark_eV": -0.5}, "Tl 6p": {"electrons_per_atom": 0.5, "centre_eV": -2.97, "lower_mark_eV": -4.7, "upper_mark_eV": -1.3}, "Pa 6d": {"electrons_per_atom": 1.7, "centre_eV": -4.2, "lower_mark_eV": -5.6, "upper_mark_eV": -2.4}, "Pa 5f": {"electrons_per_atom": 1.5, "centre_eV": -2.55, "lower_mark_eV": -4.2, "upper_mark_eV": -1.3}, "Sb 5s": {"electrons_per_atom": 0.8, "centre_eV": -7.98, "lower_mark_eV": -11.8, "upper_mark_eV": -7.3}, "Sb 5p": {"electrons_per_atom": 1.1, "centre_eV": -4.68, "lower_mark_eV": -5.5, "upper_mark_eV": -3.5}, "O 2p": {"electrons_per_atom": 4.7, "centre_eV": -2.6, "lower_mark_eV": -4.9, "upper_mark_eV": -1.0}}, "shares_within_0.3_eV_of_the_valence_band_top_percent": {"O 2p": 61, "Tl 6s": 34, "Pa 5f": 2, "Tl 6p": 1, "the rest": 2}, "shares_within_0.3_eV_of_the_conduction_band_bottom_percent": {"Pa 5f": 94, "Tl 6p": 3, "O 2p": 1, "Tl 6s": 1, "the rest": 1}, "shares_of_the_highest_filled_state_percent": {"O 2p": 63, "Tl 6s": 32, "Pa 5f": 2, "the rest": 2}, "shares_of_the_lowest_empty_state_percent": {"Pa 5f": 94, "Tl 6p": 6}}, "ground_state": {"method": "r²SCAN", "program": "our DFT code", "energy_above_hull_meV_per_atom": 34, "magnetic_order": "none"}, "run_times": {"this_property": ["Our DFT code, r²SCAN single point with density of states (20 atoms, 4×4×4 k-mesh, 9×9×9 k-mesh for the density of states): 22 s on 16 vCPUs (Intel Xeon)."]}}